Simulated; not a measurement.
{"formula": "SnF2", "space_group": "P-3m1", "property": "refractive index and optical absorption", "method": {"name": "r²SCAN+rVV10 by independent particles, moved to HSE06's gap, without excitons, local fields, phonons or spin–orbit coupling", "program": "dft", "known_error": "In our tests on 54 crystals with direct gaps over 1.2 eV, it missed the refractive index measured below the gap by 3% on average, while Abbe numbers were about a quarter too high, and absorption near the edge was often only half the measured."}, "notes": ["Local fields would lower the index and the absorption most for light polarised perpendicular to its layers. In our tests on four layered semiconductors, that index less the one within the layers was 0.2 to 0.6 too high, so a large birefringence may be half the real one, and a small one many times too small or of the wrong sign.", "The onsets rest on HSE06's gap, which is too narrow in such halides, and leave out excitons, which lower a real edge and so take back part of that error. In our tests on five, that gap lay from 1.5 eV under the measured edge of absorption to 0.3 above it.", "Coordinates of k are in the reciprocal axes of the conventional cell.", "The remaining notes are on the crystal's structure and ground state.", "The gap of a halide in r²SCAN+rVV10 is typically 25 to 35% too narrow, by our tests."], "values": {"refractive_index_at_long_wavelengths": 1.89, "electronic_permittivity": 3.57, "refractive_index_at_589_nm": 1.96, "refractive_index_at_589_nm_by_polarisation": {"across c": 1.99, "along c": 1.9}, "birefringence_at_long_wavelengths": 0.075, "birefringence_at_589_nm": 0.086, "abbe_number": 17, "onset_of_direct_absorption_at_1_per_μm_eV": 4.49, "onset_above_band_gap_eV": 0.47, "onset_of_direct_absorption_at_10_per_μm_eV": 4.51, "direct_absorption_at_589_nm_per_μm": 0, "efficiency_of_an_ideal_solar_cell_0.5_μm_thick_by_direct_absorption_percent": 0.0}, "structure": {"cell": {"a": 6.397, "c": 4.449}, "sites": [["Sn", "1a", 0, 0, 0], ["Sn", "2d", "1/3", "2/3", 0.4375], ["F", "6i", 0.1864, 0.8136, 0.7298]], "relaxed_in": "r²SCAN+rVV10", "starting_structure": "a calculated one from the Alexandria database"}, "ground_state": {"method": "r²SCAN+rVV10", "program": "dft", "energy_above_hull_meV_per_atom": 111, "magnetic_order": "none"}, "notes_on_the_results": {"notes": ["Every transition is moved up by 0.74 eV, which makes the least direct gap 4.49 eV, as in HSE06. The band gap in HSE06 is 4.02 eV, and without phonons nothing is absorbed between the two.", "The transition across r²SCAN+rVV10's least direct gap, at a point near k = (0.37, 0.01, 0.45), is allowed: its Kane energy 2|p|²/m is 2.55 eV, as a mean over polarisations (1.4 across c and 4.9 along c).", "Up to 11 eV, the mean ε₂, smoothed by 0.1 eV, has peaks of 7.8 at 4.8 eV, 4.2 at 6.0 eV, 3.7 at 7.7 eV and 3.0 at 9.0 eV.", "The remaining notes are on the crystal's structure and ground state.", "The crystal lies 111 meV per atom above another structure of this formula, one from our own calculations in space group Pbcn.", "Another structure of this formula, a measured one (COD 1523455) in space group C2/c, lies 106 meV per atom below the crystal."]}, "run_times": {"this_property": ["HSE06 single point with band energies (9 atoms, 36 k-points, bands at 4 k-points): 22 s on 16 vCPUs (Intel Xeon).", "r²SCAN+rVV10 single point with independent-particle optics (9 atoms, 144 k-points, 75 bands, k·p interpolation between the k-points): 16 s on 4 vCPUs (AMD EPYC).", "r²SCAN+rVV10 single point with independent-particle optics (9 atoms, 144 k-points, 1 k-point for the optics, 18 empty bands): 8 s on 4 vCPUs (AMD EPYC).", "Together these used 7.5 vCPU-minutes."]}}